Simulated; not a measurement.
{"formula": "La3Al2", "space_group": "Immm", "property": "electric field gradients and quadrupole couplings", "method": {"name": "r²SCAN", "program": "dft", "known_error": "In our tests on 74 crystals, 83 quadrupole couplings of various elements lay typically 10% from the measured ones, and within 25% four times in five, though small ones can be far off."}, "notes": ["The gradients are for atoms at rest. Vzz is the tensor's principal value of largest size. A coupling is the size of eQVzz/h, for the isotope's tabulated quadrupole moment Q (Stone, IAEA, INDC(NDS)-0833, 2021). A site's number counts its element's sites in the structure's order."], "caution": "Some of these results are doubtful; see the notes after them.", "values": {"sites": {"La1": {"Vzz_1e21_V_per_m2": -17.7, "asymmetry": 0.79, "isotope": "139La", "quadrupole_coupling_size_MHz": 88.1, "highest_NQR_line_MHz": 17.6}, "La2": {"Vzz_1e21_V_per_m2": -18.6, "asymmetry": 0.79, "isotope": "139La", "quadrupole_coupling_size_MHz": 92.5, "highest_NQR_line_MHz": 18.5}, "Al": {"Vzz_1e21_V_per_m2": 1.0, "asymmetry": 0.54, "Vzz_axis": "along c", "isotope": "27Al", "quadrupole_coupling_size_MHz": 3.54, "highest_NQR_line_MHz": 1.01}}}, "structure": {"cell": {"a": 5.215, "b": 7.219, "c": 7.772}, "sites": [["La", "2a", 0, 0, 0], ["La", "4j", 0.5, 0, 0.2997], ["Al", "4h", 0, 0.1846, 0.5]], "relaxed_in": "r²SCAN", "starting_structure": "a calculated one from the Alexandria database"}, "ground_state": {"method": "r²SCAN", "program": "dft", "energy_above_hull_meV_per_atom": 10, "magnetic_order": "none"}, "notes_on_the_results": {"notes": ["By Löwdin's projections, Al's p orbital along the axis of Vzz holds 0.77 electrons, and the two across it 0.76 each on average. These counts move charge from anions to cations, so they compare only between sites with like neighbours, and to about 0.03 electron. In our tests an imbalance of under 0.2 electron followed the gradient poorly.", "At La1 and La2, a coarser mesh of k-points may change the gradient by up to a quarter, or by 0.04 × 10²¹ V/m² where it is small."]}, "run_times": {"this_property": ["r²SCAN single point with electric field gradients (5 atoms, 2,916 k-points): 9 s on 16 vCPUs (AMD EPYC).", "r²SCAN single point with electric field gradients (5 atoms, 1,296 k-points): 15 s on 4 vCPUs (AMD EPYC).", "r²SCAN single point (5 atoms, 640 k-points): 14 s on 4 vCPUs (AMD EPYC).", "Together these used 4.3 vCPU-minutes."]}}